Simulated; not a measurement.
{"formula": "Ca3Al2Si3O12", "space_group": "Ia-3d", "property": "the elastic constants, and the bulk, shear and Young's moduli", "method": {"name": "small strains, starting from the crystal as relaxed in revPBE+D3", "program": "our DFT code", "run_in": "revPBE+D3", "as_run": ["Our DFT code strained the relaxed crystal, in revPBE+D3."], "in_general": "The cell is strained slightly along each independent direction, its atoms are relaxed, and the elastic constants are read from the stresses, in the ground state's own method and magnetic order. The moduli are Hill's means for a dense polycrystal at 0 K. They say how a perfect crystal gives at first, and nothing of when it yields or breaks. Our DFT code, VASP or ABINIT gives the forces and stresses, and our own scripts fit the constants to them. Outside our DFT code they also relax the atoms, and they correct VASP's stress for its cutoff."}, "notes": ["Our DFT code strained the relaxed crystal, in revPBE+D3."], "values": {"bulk_modulus_in_GPa": 159, "shear_modulus_in_GPa": 102, "Young's_modulus_in_GPa": 252}, "structure": {"cell": {"a": 11.868}, "sites": [["Ca", "24c", 0.125, 0, 0.25], ["Al", "16a", 0, 0, 0], ["Si", "24d", 0.375, 0, 0.25], ["O", "96h", 0.038, 0.0461, 0.6511]], "relaxed_in": "revPBE+D3", "starting_structure": "a measured one from the Crystallography Open Database"}, "notes_on_the_results": {"notes": ["Elastic constants in GPa (atoms relaxed under strains of about 1%): C₁₁ = 304, C₁₂ = 85.9, C₄₄ = 97.3.", "A polycrystal, by Hill's mean: bulk modulus 159 GPa, shear modulus 102 GPa, Young's modulus 252 GPa, Poisson's ratio 0.24."]}, "run_times": {"this_calculation": ["Our DFT code, revPBE+D3 relaxation in a fixed cell for the elastic constants, 2 runs (80 atoms, 3×3×3 k-mesh, 4 steps): 25 s each on 16 vCPUs (AMD EPYC)."]}}